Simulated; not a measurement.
{"formula": "ZnIn2SeS3", "space_group": "P2/m", "property": "band gap under pressure", "method": {"name": "r²SCAN+rVV10, from cells of slightly less and more volume with the shape and atoms relaxed, at 0 K", "program": "dft", "known_error": "In our tests of r²SCAN on nine mostly stiff crystals without moments, the gap's dE/d ln V was on average 1.0 eV from the measured one and its dE/dP 7 meV per GPa, though a soft crystal's error per GPa can be many times that."}, "notes": ["Its molecules, chains or layers are only weakly bound to one another, so the modulus, and any slope per GPa, is rough.", "The remaining notes are on the crystal's structure and ground state.", "The gap in r²SCAN+rVV10 is typically 20 to 30% too narrow, by our tests."], "caution": "Some of these results are doubtful; see the notes after them.", "values": {"gap_slope_with_pressure_meV_per_GPa": null, "gap_slope_with_log_volume_eV": null, "least_direct_gap_slope_with_log_volume_eV": null, "hydrostatic_bulk_modulus_GPa": 40.9}, "structure": {"cell": {"a": 6.767, "b": 3.913, "c": 12.746, "beta": 99.95}, "sites": [["Zn", "2m", 0.235, 0, 0.7049], ["In", "1a", 0, 0, 0], ["In", "1e", 0.5, 0.5, 0], ["In", "2n", 0.2733, 0.5, 0.3124], ["Se", "2n", 0.3521, 0.5, 0.6216], ["S", "2m", 0.1041, 0, 0.3719], ["S", "2m", 0.2969, 0, 0.8918], ["S", "2n", 0.2013, 0.5, 0.1094]], "relaxed_in": "r²SCAN+rVV10", "starting_structure": "a calculated one, made by putting other elements into a structure from the Materials Project or the Crystallography Open Database and relaxing it with the learned potential PET-OMat"}, "ground_state": {"method": "r²SCAN+rVV10", "program": "dft", "energy_above_hull_meV_per_atom": 13, "band_gap_eV": 1.64, "magnetic_order": "none"}, "notes_on_the_results": {"notes": ["With 2% less and more volume (steps of 0.02 in ln V), and the shape and atoms relaxed, the pressure changes by +0.93 and −0.71 GPa, which is a bulk modulus of 40.9 GPa. Each 1% of volume changes a by 0.18%, b by 0.18% and c by 0.63%, and the angles too.", "The r²SCAN+rVV10 gap changes by +27 meV when squeezed and by −18 meV when stretched. Those make no single slope. The squeezed side alone gives a dE/d ln V of −1.34 eV and the stretched side −0.91, and neither counts as a result.", "The least direct gap changes by +26 meV when squeezed and by −18 meV when stretched. Those make no single slope. The squeezed side alone gives a dE/d ln V of −1.32 eV and the stretched side −0.88, and neither counts as a result."]}, "run_times": {"this_property": ["r²SCAN+rVV10 relaxation in a fixed cell, 9 runs (14 atoms, 120 k-points): from 9 s (1 step) to 62 s (6 steps) on 16 vCPUs, summing to 3.7 min.", "r²SCAN+rVV10 single point with band energies, 3 runs (14 atoms, bands at 46 k-points): from 7 s (30 k-points) to 10 s (36 k-points) on 16 vCPUs (AMD EPYC), summing to 26 s.", "Together these used 67 vCPU-minutes."]}}